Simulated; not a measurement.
{"formula": "U3O8", "space_group": "Ama2", "property": "relaxed structure and formation energy", "method": {"name": "r²SCAN+U (U = 1 eV on uranium)", "program": "dft", "known_error": "On oxides and halides of Ce and uranium in our tests, it missed measured formation enthalpies by 0.04 eV per atom on average."}, "notes": ["A learned potential took the relaxation's first steps, and DFT finished it. No distortion of lower symmetry was looked for, except any that an order of spins or orbitals brings, so the crystal may be unstable against one.", "The values with spin–orbit coupling rest on a further run, with no atom moved and the spins started along c. All the others leave it out.", "The hull is built from a list of measured and predicted phases of these elements, in the same method. Most of those were relaxed by a learned potential and then loosely by DFT, which in a few left the potential's cell as it was.", "The energies of the metals with a U, and of O₂, F₂ and Cl₂, each have a shift that is fitted to measured formation enthalpies.", "A label such as U1 counts that element's sites, in the structure's order.", "The moments on uranium are the spins alone, without the orbital moment, which opposes the spin and is usually as large or larger. The real moments on uranium, and their order, may be quite different, or they may vanish.", "Uranium has no stable isotope, so this crystal is radioactive.", "The formation energy isn't corrected for spin–orbit coupling.", "In our tests on UO₂, CeO₂ and CeF₃, the gap in r²SCAN+U was about 1 to 3 eV too narrow (against the measured gaps in Chen and Kaltsoyannis, J. Phys. Chem. C 126, 11426, 2022; Lukens et al., Chemical Science, 2023; and Itoh et al., Journal of Luminescence, 2009).", "With spin–orbit coupling a gap in r²SCAN+U is usually too narrow, so it needn't be nearer the real one than the gap without.", "r²SCAN+U can choose the wrong magnetic order, or give one to a crystal that really has none.", "With a U, an order of the f orbitals can distort a crystal far more than it really does."], "caution": "Some of these results are doubtful; see the notes after them.", "structure": {"cell": {"a": 8.316, "b": 12.002, "c": 6.736}, "sites": [["U", "4b", 0.25, 0.0002, 0], ["U", "4b", 0.25, 0.1719, 0.4707], ["U", "4b", 0.25, 0.3251, 0.9667], ["O", "4a", 0, 0, 0.0057], ["O", "4b", 0.25, 0.0018, 0.3836], ["O", "4b", 0.25, 0.1304, 0.7692], ["O", "4b", 0.25, 0.1712, 0.1525], ["O", "4b", 0.25, 0.3307, 0.6389], ["O", "4b", 0.25, 0.3808, 0.2602], ["O", "8c", 0.016, 0.3219, 0.9625]], "relaxed_in": "r²SCAN+U (U = 1 eV on uranium)", "before_relaxation": {"source": "a calculated one from the Materials Project", "space_group": "P-62m", "cell": {"a": 6.793, "c": 4.133}, "sites": [["U", "3f", 0.3515, 0, 0], ["O", "2c", "1/3", "2/3", 0], ["O", "3f", 0.7473, 0, 0], ["O", "3g", 0.359, 0, 0.5]]}}, "values": {"formation_energy_eV_per_atom": -3.373, "energy_above_hull_meV_per_atom": 0, "band_gap_eV": 1.44, "gap_is_direct": false, "least_direct_gap_eV": 1.45, "density_g_per_cm3": 8.32, "volume_Å3_per_atom": 15.28, "magnetic_order": "ferrimagnetic", "kind_of_order_is_decided_in_this_method": false, "net_moment_μB_per_formula_unit": 0.0, "band_gap_with_spin_orbit_eV": 1.11, "dimensions_of_bonding": 3, "is_polar": true, "nearest_neighbours_Å": {"U–O": 1.95}, "neighbours": {"U1": "7 O (6 at 2.08 to 2.29 and 1 at 2.58 Å) [UO₇ pentagonal bipyramid]", "U2": "7 O (6 at 2.07 to 2.22 and 1 at 2.88 Å) [distorted UO₇ pentagonal bipyramid]", "U3": "7 O (6 at 1.95 to 2.23 and 1 at 2.69 Å) [distorted UO₇ pentagonal bipyramid]", "O1": "2 U at 2.08 Å (178° apart)", "O2 and O3": "3 U (2 at 2.07 to 2.20 and 1 at 2.58 to 2.69 Å, the nearest two 149° apart)", "O4 and O5": "3 U at 2.14 to 2.29 Å", "O6": "3 U (1 at 2.09, 1 at 2.16 and 1 at 2.88 Å, the nearest two 157° apart)", "O7": "2 U at 1.95 and 2.21 Å (176° apart)"}, "shortest_distances_of_other_pairs_Å": {"U–U": 3.78}, "lowest_mixture_of_other_formulas": [{"formula": "U13O34", "space_group": "Amm2", "share_of_atoms": 0.855, "formation_energy_eV_per_atom": -3.41, "structure_is_from": "the Materials Project"}, {"formula": "UO3", "space_group": "I4/mmm", "share_of_atoms": 0.145, "formation_energy_eV_per_atom": -3.15, "structure_is_from": "our own calculations"}], "energy_above_that_mixture_meV_per_atom": 0}, "measured": ["Measured on U3O8 (Amm2): band gap 1.89 eV (film, UV-vis spectroscopy).", "Measured on U3O8 (orthorhombic, Amm2): density 8.3 g/cm³ (293 K).", "Measured on U3O8 (Amm2): density 8.3 g/cm³ (298 K).", "Measured on U3O8 (orthorhombic, Amm2): density 8.4 g/cm³ (approximate).", "Measured on U3O8 (alpha): formation enthalpy -3.3682 eV/atom (298 K).", "Measured on U3O8 (α, Amm2): formation enthalpy -854.1 kcal/mol (298 K, combustion calorimetry).", "Measured on U3O8 (orthorhombic, Amm2): formation enthalpy -3574.8 kJ/mol, or -3.3682 eV/atom (298 K).", "Measured on U3O8 (C222): volume 15.08 Å³/atom (diffraction)."], "notes_on_the_results": {"notes": ["As its structure relaxed, its spins took another pattern, or gathered on other atoms, than in any order that was first compared. In most such crystals with a gap, another of our runs found a state with parallel spins that lay nearly as low, or lower. So its lead over parallel spins may not measure their coupling, and the kind of order isn't decided.", "The crystal's relaxation began in space group P-62m with 11 atoms in the primitive cell, and didn't keep that symmetry.", "Through its 7 O, each U shares edges with 4 U, and corners with 4 U.", "The formation energy is relative to uranium's fitted energy and O₂'s fitted energy.", "Another structure of this formula, a measured one (COD 2107047) in space group Cmcm, lies 1 meV per atom below the crystal, which counts as a tie, and has nearly the same volume.", "Its opposed U moments are equal, as in an antiferromagnet, and it counts as ferrimagnetic only because no symmetry relates their sites.", "Against the structure on which the magnetic orders were first compared, the lowest one's relaxation strains the crystal by up to 1.7% and shifts atoms by up to 0.14 Å.", "Occupations of the f shells' natural orbitals, out of 1 for each spin, with U = 1 eV on uranium: U1, majority 0.99, 0.26, 0.19, 0.16, 0.10, 0.09, 0.06 and minority 0.21, 0.15, 0.13, 0.10, 0.08, 0.06, 0.01; U3, majority 0.39, 0.24, 0.21, 0.16, 0.13, 0.10, 0.03 and minority 0.37, 0.24, 0.21, 0.16, 0.13, 0.10, 0.03; U2, majority 0.99, 0.26, 0.20, 0.18, 0.09 × 2, 0.06 and minority 0.20, 0.15, 0.14, 0.09, 0.08, 0.06, 0.01. These 5f orbitals are found without spin–orbit coupling, which would mix them, so the real states are combinations of them.", "The electrons with a U may settle in several states, and this is the lowest that a search found in this cell. The orbitals with a U have less symmetry than the starting structure, and the atoms were free to follow.", "The band gap is indirect, from Γ to the zone-boundary point k = (0, 1, 0). Both edges of the gap belong to the spin of the positive moments. The least direct gap within one spin lies at the zone-boundary point k = (0, 1, 0). Here k is in the reciprocal axes of the conventional cell."]}, "run_times": {"relaxation_and_ground_state": ["r²SCAN+U single point, 33 runs: from 12 s (11 atoms, 48 k-points, light settings) to 3.4 min (11 atoms, 224 k-points, spin-polarised) on 4 vCPUs (AMD EPYC), summing to 31 min.", "r²SCAN+U single point, 11 runs (spin-polarised): from 19 s to 93 s (both of those: 22 atoms, 100 k-points, light settings) on 16 vCPUs (AMD EPYC), summing to 9.3 min.", "r²SCAN+U search for the lowest filling of the orbitals, 5 runs (spin-polarised, light settings): from 54 s to 3.2 min (both of those: 22 atoms, 10 k-points) on 4 vCPUs (AMD EPYC), summing to 8.7 min.", "r²SCAN+U relaxation, 13 runs (spin-polarised): from 36 s (11 atoms, 175 k-points, 4 steps) to 19 min (22 atoms, 100 k-points, 20 steps) on 16 vCPUs (AMD EPYC), summing to 60 min.", "r²SCAN+U single point with band energies, 3 runs (22 atoms, spin-polarised): from 46 s (3×3×3 k-mesh, bands at 17 k-points) to 2.4 min (144 k-points, bands at 77 k-points) on 16 vCPUs (AMD EPYC), summing to 5.0 min.", "r²SCAN+U+SOC single point with band energies, 2 runs (22 atoms, 3×3×3 k-mesh): 4.3 min (bands at 17 k-points) and 17 min (with a search for the band edges over many further k-points) on 16 vCPUs (AMD EPYC).", "Together these used 28 vCPU-hours."]}}